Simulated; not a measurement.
{"formula": "PbZrCl6", "space_group": "C2/m", "property": "relaxed structure and formation energy", "method": {"name": "r²SCAN+rVV10", "program": "dft", "known_error": "On layered crystals in our tests, it missed measured formation enthalpies by 0.08 eV per atom and volumes by 1.9% on average. Its competing phases and elements may have used any of our builds. Put on one zero, their energies agreed within 0.13 meV per atom in nine of ten, but about one magnetic run in fifty ended in another state."}, "notes": ["A learned potential took the relaxation's first steps, and DFT finished it. No distortion of lower symmetry was looked for, except any that an order of spins or orbitals brings, so the crystal may be unstable against one.", "The values with spin–orbit coupling rest on a further run, with no atom moved. All the others leave it out. In our tests on four compounds of Pb, formation energies lay 0.12 eV per atom below measured enthalpies on average without the coupling, and 0.03 below with it.", "The hull is built from a list of measured and predicted phases of these elements, in the same method. Most of those were relaxed by a learned potential and then loosely by DFT, which in a few left the potential's cell as it was.", "In our tests the cohesive energies of 22 transition metals missed by 0.4 eV per atom on average, and a compound carries its elements' errors in proportion.", "Without spin–orbit coupling, which lowers free atoms of Tl, Pb, Bi and Po, the cohesive energy is too high.", "A label such as Cl1 counts that element's sites, in the structure's order.", "The formation energy is relative to fcc Pb, ω-Zr (lower in r²SCAN+rVV10 than its usual form) and Cl₂ molecules.", "Our list of phases has no other structure of this formula, so none was compared.", "The gap of a halide in r²SCAN+rVV10 is typically 25 to 35% too narrow, by our tests.", "With spin–orbit coupling a gap in r²SCAN+rVV10 is usually too narrow, so it needn't be nearer the real one than the gap without."], "structure": {"cell": {"a": 6.787, "b": 10.642, "c": 6.548, "beta": 105.49}, "sites": [["Pb", "2a", 0, 0, 0], ["Zr", "2d", 0, 0.5, 0.5], ["Cl", "4i", 0.2423, 0, 0.7021], ["Cl", "8j", 0.1977, 0.3358, 0.7375]], "relaxed_in": "r²SCAN+rVV10", "before_relaxation": {"source": "a calculated one from the Alexandria database", "space_group": "C2/m", "cell": {"a": 6.804, "b": 12.093, "c": 6.74, "beta": 105.78}, "sites": [["Pb", "2a", 0, 0, 0], ["Zr", "2d", 0, 0.5, 0.5], ["Cl", "4i", 0.2587, 0, 0.7181], ["Cl", "8j", 0.2102, 0.3544, 0.7249]]}}, "values": {"formation_energy_eV_per_atom": -1.87, "energy_above_hull_meV_per_atom": 30, "cohesive_energy_eV_per_atom": 3.99, "band_gap_eV": 3.36, "gap_is_direct": false, "least_direct_gap_eV": 3.41, "density_g_per_cm3": 3.72, "volume_Å3_per_atom": 28.48, "magnetic_order": "none", "formation_energy_with_spin_orbit_eV_per_atom": -1.83, "band_gap_with_spin_orbit_eV": 3.14, "least_direct_gap_with_spin_orbit_eV": 3.14, "dimensions_of_bonding": 2, "is_polar": false, "nearest_neighbours_Å": {"Zr–Cl": 2.46, "Pb–Cl": 2.87}, "neighbours": {"Pb": "6 Cl (2 at 2.87 and 4 at 2.89 Å) [PbCl₆ octahedron, angles 75 to 105°]", "Zr": "6 Cl (2 at 2.46 and 4 at 2.48 Å) [ZrCl₆ octahedron]", "Cl1": "1 Zr at 2.46 Å and 1 Pb at 2.87 Å (Zr–Cl–Pb 170°)", "Cl2": "1 Zr at 2.48 Å and 1 Pb at 2.89 Å (Zr–Cl–Pb 97°)"}, "lowest_mixture_of_other_formulas": [{"formula": "ZrCl4", "space_group": "P2/c", "share_of_atoms": 0.625, "formation_energy_eV_per_atom": -2.161, "structure_is_from": "the Materials Project"}, {"formula": "PbCl2", "space_group": "Pnma", "share_of_atoms": 0.375, "formation_energy_eV_per_atom": -1.464, "structure_is_from": "the Materials Project"}], "energy_above_that_mixture_meV_per_atom": 30}, "notes_on_the_results": {"notes": ["Through its 6 Cl, Pb shares edges with 2 Zr, and corners with 2 Zr. Through its 6 Cl, Zr shares edges with 2 Pb, and corners with 2 Pb.", "The strongest bonds, judged by their lengths, form layers, and the shortest contact between those is Cl–Cl at 3.60 Å.", "No moments survive from a start with parallel spins.", "The band gap is indirect, from the zone-boundary point k = (0.5, 0.5, 0) to the zone-boundary point k = (0, 1, 0.5). The least direct gap lies at the zone-boundary point k = (0.5, 0.5, 0). Here k is in the reciprocal axes of the conventional cell."]}, "run_times": {"relaxation_and_ground_state": ["The learned potential PET-MAD, first guess at the structure, which DFT may not use (8 atoms): 15 s on 4 vCPUs (AMD EPYC).", "r²SCAN+rVV10 single point, 2 runs (8 atoms): 6 s (24 k-points) and 12 s (36 k-points, spin-polarised) on 4 vCPUs (Intel Xeon).", "r²SCAN+rVV10 relaxation (8 atoms, 36 k-points, 7 steps): 15 s on 4 vCPUs (Intel Xeon).", "r²SCAN+rVV10 relaxation (8 atoms, 180 k-points, 4 steps): 14 s on 16 vCPUs (Intel Xeon).", "r²SCAN+rVV10 single point with band energies (8 atoms, 45 k-points, bands at 102 k-points): 5 s on 16 vCPUs (Intel Xeon).", "r²SCAN+rVV10 single point with band energies, 2 runs (8 atoms, 45 k-points): 5 s (bands at 22 k-points) and 6 s (bands at 15 k-points) on 4 vCPUs.", "r²SCAN+rVV10+SOC single point with band energies, 2 runs (8 atoms, 24 k-points): 7 s (bands at 11 k-points) and 8 s (with a search for the band edges over many further k-points) on 16 vCPUs (Intel Xeon).", "Together these used 13 vCPU-minutes."]}}